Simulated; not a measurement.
{"series": "GaN with 3n Zn on cation sites and n W on cation sites, in a cell of 48 formula units, stress-free", "what_changes": "the number n", "about": "These values are gathered from the members' own records, and the series may have further members that aren't given here. A pair of members is compared in the methods that have both. The methods disagree on it if two put it in opposite orders, each by more than any stated margin, and it's otherwise too close to tell if one is within that margin. Signs are counted likewise. A percentage is null where the mean size is within the margin. Agreement between methods doesn't show that they're right.", "quantities": [{"quantity": "the rock salt phase's energy over the wurtzite phase's, in meV per formula unit", "methods_and_checks": ["DFT, from structures that the learned potential PET-MAD proposed. Each semilocal functional has its own relaxations, and any other method is a single point on those of r²SCAN+rVV10. Rock salt's cations are always quasi-random. The nearest checks against measurements follow, for r²SCAN+rVV10. The dopant's share past which rock salt is lower than wurtzite, against where it first appears in films: 33% off on 4 values (mark 25%). This missed our marks. It's 49% against 35 to 40% in AlScN, 37% against 58% in ZnMgO, and 19% against 30% in AlCrN."], "members": [{"member": "n = 0 (Ga48N48)", "r²SCAN+rVV10": 891.3, "r²SCAN": 947.1, "PBEsol": 860.5, "LDA": 880.6, "HSE06": 955.1, "RPA@r²SCAN": 882.7}, {"member": "n = 1 (Ga44Zn3WN48)", "r²SCAN+rVV10": 817.8, "r²SCAN": 873.4, "PBEsol": 789.0, "LDA": 806.5, "HSE06": 880.5}, {"member": "n = 2 (Ga40Zn6W2N48)", "r²SCAN+rVV10": 733.6, "r²SCAN": 788.8, "PBEsol": 708.1, "LDA": 723.1, "HSE06": 793.7}, {"member": "n = 4 (Ga32Zn12W4N48)", "r²SCAN+rVV10": 608.9, "r²SCAN": 663.6, "PBEsol": 590.4, "LDA": 601.4, "HSE06": 664.5}, {"member": "n = 6 (Ga24Zn18W6N48)", "note": "Its own record lists a doubt. In r²SCAN+rVV10 the wurtzite phase has almost no gap, for which the run's four k-points are few. In r²SCAN, the rock salt phase distorted past our own limit of 0.40 Å rms. In PBEsol, the rock salt phase distorted past our own limit of 0.40 Å rms. In LDA, the rock salt phase distorted past our own limit of 0.40 Å rms.", "r²SCAN+rVV10": 462.1, "HSE06": 498.6}], "agreement": {"margin": 2.0, "all methods": {"on_each_member's_sign": {"agree": 5, "disagree": 0}, "on_each_pair's_order": {"agree": 10, "disagree": 0}}, "HSE06 against r²SCAN+rVV10": {"on_each_member's_sign": {"agree": 5, "disagree": 0}, "on_each_pair's_order": {"agree": 10, "disagree": 0}, "mean_difference": 55.7, "mean_absolute_difference_as_percent_of_the_mean_size": 7.9, "mean_absolute_difference_in_changes_between_members_as_percent_of_their_mean_size": 5.8}, "r²SCAN against r²SCAN+rVV10": {"on_each_member's_sign": {"agree": 4, "disagree": 0}, "on_each_pair's_order": {"agree": 6, "disagree": 0}, "mean_difference": 55.3, "mean_absolute_difference_as_percent_of_the_mean_size": 7.3, "mean_absolute_difference_in_changes_between_members_as_percent_of_their_mean_size": 0.4}, "PBEsol against r²SCAN+rVV10": {"on_each_member's_sign": {"agree": 4, "disagree": 0}, "on_each_pair's_order": {"agree": 6, "disagree": 0}, "mean_difference": -25.9, "mean_absolute_difference_as_percent_of_the_mean_size": 3.4, "mean_absolute_difference_in_changes_between_members_as_percent_of_their_mean_size": 4.3}, "LDA against r²SCAN+rVV10": {"on_each_member's_sign": {"agree": 4, "disagree": 0}, "on_each_pair's_order": {"agree": 6, "disagree": 0}, "mean_difference": -10.0, "mean_absolute_difference_as_percent_of_the_mean_size": 1.3, "mean_absolute_difference_in_changes_between_members_as_percent_of_their_mean_size": 1.2}}}, {"quantity": "the wurtzite phase's gap, in eV", "methods_and_checks": ["DFT, from structures that the learned potential PET-MAD proposed. Each semilocal functional has its own relaxations, and any other method is a single point on those of r²SCAN+rVV10. The gap counts a defect's level. The nearest checks against measurements follow. The HSE06 gap, against AlScN, AlBN, AlYN and ZnMgO films: 12% off on 13 values (mark 10%); the changes are 39% off; 7 of 8 go the right way. This missed our marks."], "members": [{"member": "n = 0 (Ga48N48)", "r²SCAN+rVV10": 2.37, "r²SCAN": 2.36, "PBEsol": 1.89, "LDA": 2.13, "HSE06": 3.26, "G₀W₀@r²SCAN": 3.6}, {"member": "n = 1 (Ga44Zn3WN48)", "r²SCAN+rVV10": 1.61, "r²SCAN": 1.64, "PBEsol": 1.35, "LDA": 1.27, "HSE06": 2.43}, {"member": "n = 2 (Ga40Zn6W2N48)", "r²SCAN+rVV10": 1.19, "r²SCAN": 1.23, "PBEsol": 0.95, "LDA": 0.87, "HSE06": 2.02}, {"member": "n = 4 (Ga32Zn12W4N48)", "r²SCAN+rVV10": 0.4, "r²SCAN": 0.45, "PBEsol": 0.23, "LDA": 0.14, "HSE06": 1.12}, {"member": "n = 6 (Ga24Zn18W6N48)", "note": "Its own record lists a doubt. In r²SCAN+rVV10 the wurtzite phase has almost no gap, for which the run's four k-points are few.", "r²SCAN+rVV10": 0.02, "r²SCAN": 0.12, "PBEsol": 0.0, "LDA": 0.0, "HSE06": 0.34}], "agreement": {"margin": 0.03, "all methods": {"on_each_member's_sign": {"agree": 4, "disagree": 0, "too_close_to_tell": 1}, "on_each_pair's_order": {"agree": 10, "disagree": 0}}, "r²SCAN against r²SCAN+rVV10": {"on_each_member's_sign": {"agree": 4, "disagree": 0, "too_close_to_tell": 1}, "on_each_pair's_order": {"agree": 10, "disagree": 0}, "mean_difference": 0.042, "mean_absolute_difference_as_percent_of_the_mean_size": 4.1, "mean_absolute_difference_in_changes_between_members_as_percent_of_their_mean_size": 4.1}, "PBEsol against r²SCAN+rVV10": {"on_each_member's_sign": {"agree": 4, "disagree": 0, "too_close_to_tell": 1}, "on_each_pair's_order": {"agree": 10, "disagree": 0}, "mean_difference": -0.234, "mean_absolute_difference_as_percent_of_the_mean_size": 20.9, "mean_absolute_difference_in_changes_between_members_as_percent_of_their_mean_size": 17.1}, "LDA against r²SCAN+rVV10": {"on_each_member's_sign": {"agree": 4, "disagree": 0, "too_close_to_tell": 1}, "on_each_pair's_order": {"agree": 10, "disagree": 0}, "mean_difference": -0.236, "mean_absolute_difference_as_percent_of_the_mean_size": 21.1, "mean_absolute_difference_in_changes_between_members_as_percent_of_their_mean_size": 12.2}, "HSE06 against r²SCAN+rVV10": {"on_each_member's_sign": {"agree": 4, "disagree": 0, "too_close_to_tell": 1}, "on_each_pair's_order": {"agree": 10, "disagree": 0}, "mean_difference": 0.716, "mean_absolute_difference_as_percent_of_the_mean_size": 64.0, "mean_absolute_difference_in_changes_between_members_as_percent_of_their_mean_size": 21.2}}}, {"quantity": "the barrier to uniform reversal by the layered hexagonal structure, in meV per formula unit", "methods_and_checks": ["DFT, from structures that the learned potential PET-MAD proposed. Each semilocal functional has its own relaxations, and any other method is a single point on those of r²SCAN+rVV10. A barrier is its top over the starting state, so it leaves out the larger climb from any lower structure on the way. Barriers have no measured values. The nearest checks against measurements follow, for r²SCAN+rVV10. The steepest slope of a uniform reversal's energy against its polarisation, in stress-free cells, against alloy films' coercive fields: 4.0 times as large on 9 values (mark 50%). This missed our marks. In clamped AlScN it's 6 times. Films switch by nuclei and moving walls. That slope's relative changes, against those of coercive fields: the changes are 39% off; 12 of 14 go the right way. This met our marks."], "members": [{"member": "n = 0 (Ga48N48)", "r²SCAN+rVV10": 490.2, "r²SCAN": 495.4, "PBEsol": 468.1, "LDA": 487.0, "HSE06": 489.7, "RPA@r²SCAN": 488.3}, {"member": "n = 1 (Ga44Zn3WN48)", "r²SCAN+rVV10": 429.9, "r²SCAN": 435.9, "PBEsol": 408.6, "LDA": 424.4, "HSE06": 431.0}, {"member": "n = 2 (Ga40Zn6W2N48)", "r²SCAN+rVV10": 368.7, "r²SCAN": 375.5, "PBEsol": 348.8, "LDA": 361.8, "HSE06": 370.6}, {"member": "n = 4 (Ga32Zn12W4N48)", "note": "Its own record lists a doubt. In images of the route by the layered hexagonal structure, the DFT code warned of no_initial_moments. In r²SCAN+rVV10 the top of the route by the layered hexagonal structure has almost no gap, for which the run's four k-points are few.", "r²SCAN+rVV10": 339.4, "r²SCAN": 347.5, "PBEsol": 318.2, "LDA": 327.1, "HSE06": 346.9}, {"member": "n = 6 (Ga24Zn18W6N48)", "note": "Its own record lists a doubt. In r²SCAN+rVV10 the wurtzite phase has almost no gap, for which the run's four k-points are few. In images of the route by the layered hexagonal structure, the DFT code warned of changed_order and no_initial_moments. In the top of the route by the layered hexagonal structure the DFT code warned of no_initial_moments. In r²SCAN+rVV10 the top of the route by the layered hexagonal structure has almost no gap, for which the run's four k-points are few.", "r²SCAN+rVV10": 214.3, "r²SCAN": 227.8, "PBEsol": 199.7, "LDA": 203.5, "HSE06": 216.2}], "agreement": {"margin": 2.0, "all methods": {"on_each_member's_sign": {"agree": 5, "disagree": 0}, "on_each_pair's_order": {"agree": 10, "disagree": 0}}, "r²SCAN against r²SCAN+rVV10": {"on_each_member's_sign": {"agree": 5, "disagree": 0}, "on_each_pair's_order": {"agree": 10, "disagree": 0}, "mean_difference": 7.92, "mean_absolute_difference_as_percent_of_the_mean_size": 2.1, "mean_absolute_difference_in_changes_between_members_as_percent_of_their_mean_size": 2.9}, "PBEsol against r²SCAN+rVV10": {"on_each_member's_sign": {"agree": 5, "disagree": 0}, "on_each_pair's_order": {"agree": 10, "disagree": 0}, "mean_difference": -19.8, "mean_absolute_difference_as_percent_of_the_mean_size": 5.4, "mean_absolute_difference_in_changes_between_members_as_percent_of_their_mean_size": 2.6}, "LDA against r²SCAN+rVV10": {"on_each_member's_sign": {"agree": 5, "disagree": 0}, "on_each_pair's_order": {"agree": 10, "disagree": 0}, "mean_difference": -7.74, "mean_absolute_difference_as_percent_of_the_mean_size": 2.1, "mean_absolute_difference_in_changes_between_members_as_percent_of_their_mean_size": 3.7}, "HSE06 against r²SCAN+rVV10": {"on_each_member's_sign": {"agree": 5, "disagree": 0}, "on_each_pair's_order": {"agree": 10, "disagree": 0}, "mean_difference": 2.38, "mean_absolute_difference_as_percent_of_the_mean_size": 0.7, "mean_absolute_difference_in_changes_between_members_as_percent_of_their_mean_size": 2.6}}}, {"quantity": "the barrier on the lowest free path found, in meV per formula unit", "methods_and_checks": ["DFT, from structures that the learned potential PET-MAD proposed. Each semilocal functional has its own relaxations, and any other method is a single point on those of r²SCAN+rVV10. A barrier is its top over the starting state, so it leaves out the larger climb from any lower structure on the way. On a free path the rows of atoms needn't reverse in step, so its barrier depends on the cell's size. The main method is r²SCAN+rVV10. The other methods have only the saddle that is highest in the main one. Barriers have no measured values. The nearest checks against measurements follow, for r²SCAN+rVV10. The steepest slope of a uniform reversal's energy against its polarisation, in stress-free cells, against alloy films' coercive fields: 4.0 times as large on 9 values (mark 50%). This missed our marks. In clamped AlScN it's 6 times. Films switch by nuclei and moving walls. That slope's relative changes, against those of coercive fields: the changes are 39% off; 12 of 14 go the right way. This met our marks."], "members": [{"member": "n = 0 (Ga48N48)", "r²SCAN+rVV10": 126.2, "r²SCAN": 120.0, "PBEsol": 118.5, "LDA": 126.6, "HSE06": 116.4}, {"member": "n = 1 (Ga44Zn3WN48)", "r²SCAN+rVV10": 110.1, "r²SCAN": 103.9, "PBEsol": 103.3, "LDA": 110.9, "HSE06": 100.1}, {"member": "n = 2 (Ga40Zn6W2N48)", "r²SCAN+rVV10": 104.7, "r²SCAN": 99.1, "PBEsol": 98.3, "LDA": 105.3, "HSE06": 95.5}, {"member": "n = 4 (Ga32Zn12W4N48)", "r²SCAN+rVV10": 105.8, "r²SCAN": 99.2, "PBEsol": 98.1, "LDA": 105.2, "HSE06": 95.6}, {"member": "n = 6 (Ga24Zn18W6N48)", "note": "Its own record lists a doubt. In r²SCAN+rVV10 the wurtzite phase has almost no gap, for which the run's four k-points are few.", "r²SCAN+rVV10": 72.0, "r²SCAN": 68.2, "PBEsol": 68.1, "LDA": 76.9, "HSE06": 56.8}], "agreement": {"margin": 2.0, "all methods": {"on_each_member's_sign": {"agree": 5, "disagree": 0}, "on_each_pair's_order": {"agree": 9, "disagree": 0, "too_close_to_tell": 1}}, "r²SCAN against r²SCAN+rVV10": {"on_each_member's_sign": {"agree": 5, "disagree": 0}, "on_each_pair's_order": {"agree": 9, "disagree": 0, "too_close_to_tell": 1}, "mean_difference": -5.68, "mean_absolute_difference_as_percent_of_the_mean_size": 5.5, "mean_absolute_difference_in_changes_between_members_as_percent_of_their_mean_size": 5.4}, "PBEsol against r²SCAN+rVV10": {"on_each_member's_sign": {"agree": 5, "disagree": 0}, "on_each_pair's_order": {"agree": 9, "disagree": 0, "too_close_to_tell": 1}, "mean_difference": -6.5, "mean_absolute_difference_as_percent_of_the_mean_size": 6.3, "mean_absolute_difference_in_changes_between_members_as_percent_of_their_mean_size": 7.8}, "LDA against r²SCAN+rVV10": {"on_each_member's_sign": {"agree": 5, "disagree": 0}, "on_each_pair's_order": {"agree": 9, "disagree": 0, "too_close_to_tell": 1}, "mean_difference": 1.22, "mean_absolute_difference_as_percent_of_the_mean_size": 1.4, "mean_absolute_difference_in_changes_between_members_as_percent_of_their_mean_size": 10.0}, "HSE06 against r²SCAN+rVV10": {"on_each_member's_sign": {"agree": 5, "disagree": 0}, "on_each_pair's_order": {"agree": 9, "disagree": 0, "too_close_to_tell": 1}, "mean_difference": -10.9, "mean_absolute_difference_as_percent_of_the_mean_size": 10.5, "mean_absolute_difference_in_changes_between_members_as_percent_of_their_mean_size": 10.9}}}, {"quantity": "the polarisation that reverses by the layered hexagonal structure, in μC/cm²", "methods_and_checks": ["DFT, from structures that the learned potential PET-MAD proposed. Each semilocal functional has its own relaxations, and any other method is a single point on those of r²SCAN+rVV10. The nearest checks against measurements follow, for r²SCAN+rVV10. The polarisation, against the remanent one of AlScN, AlBN, AlYN, AlGdN, GaScN and ZnMgO films: 7% off on 15 values (mark 10%); the changes are 37% off; 6 of 6 go the right way. This met our marks."], "members": [{"member": "n = 0 (Ga48N48)", "r²SCAN+rVV10": 134.2, "r²SCAN": 133.5, "PBEsol": 133.7, "LDA": 136.6}, {"member": "n = 1 (Ga44Zn3WN48)", "r²SCAN+rVV10": 133.1, "r²SCAN": 132.5, "PBEsol": 132.8, "LDA": 135.6}, {"member": "n = 2 (Ga40Zn6W2N48)", "r²SCAN+rVV10": 131.8, "r²SCAN": 131.1, "PBEsol": 131.5, "LDA": 134.3}, {"member": "n = 4 (Ga32Zn12W4N48)", "note": "No value, for a reason that its own record gives."}, {"member": "n = 6 (Ga24Zn18W6N48)", "note": "No value, for a reason that its own record gives."}], "agreement": {"margin": 0.3, "all methods": {"on_each_member's_sign": {"agree": 3, "disagree": 0}, "on_each_pair's_order": {"agree": 3, "disagree": 0}}, "r²SCAN against r²SCAN+rVV10": {"on_each_member's_sign": {"agree": 3, "disagree": 0}, "on_each_pair's_order": {"agree": 3, "disagree": 0}, "mean_difference": -0.667, "mean_absolute_difference_as_percent_of_the_mean_size": 0.5, "mean_absolute_difference_in_changes_between_members_as_percent_of_their_mean_size": 4.2}, "PBEsol against r²SCAN+rVV10": {"on_each_member's_sign": {"agree": 3, "disagree": 0}, "on_each_pair's_order": {"agree": 3, "disagree": 0}, "mean_difference": -0.367, "mean_absolute_difference_as_percent_of_the_mean_size": 0.3, "mean_absolute_difference_in_changes_between_members_as_percent_of_their_mean_size": 8.3}, "LDA against r²SCAN+rVV10": {"on_each_member's_sign": {"agree": 3, "disagree": 0}, "on_each_pair's_order": {"agree": 3, "disagree": 0}, "mean_difference": 2.47, "mean_absolute_difference_as_percent_of_the_mean_size": 1.9, "mean_absolute_difference_in_changes_between_members_as_percent_of_their_mean_size": 4.2}}}]}